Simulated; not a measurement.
{"formula": "Ba6Sc2Al4O15", "space_group": "P2/c", "property": "point defect", "of": {"defect": "Sc on Al's site", "site": ["Al", "4g", 0.2492, 0.2485, 0.0535]}, "method": {"name": "r²SCAN supercell at one k-point, searched from several starting structures in PBEsol, relaxed in VASP, given its energies by single points in our DFT code, corrected for its size, and set against HSE06's band edges", "program": "VASP 6.6.1 for the supercells' structures, with our DFT code for their energies, our DFT code for the band edges and the permittivity, and pydefect 0.10.1 for the correction", "known_error": "This sort of defect wasn't checked systematically, but donors' levels deeper than 0.1 eV were 0.4 eV from measured ones on average, and anion vacancies' 0.6 eV; formation energies were 0.5 eV off for Schottky and Frenkel pairs, nearly all in halides, and a like calculation of neutral oxygen vacancies was 0.8 eV off. All those tests but the oxygen vacancies' had VASP's energies for the supercells, and not our DFT code's. The cells weren't relaxed again in our DFT code, which would usually change the energies only slightly."}, "notes": ["The remaining notes are on the crystal's structure and ground state.", "The gap in r²SCAN is typically 20 to 30% too narrow, by our tests."], "caution": "Some of these results are doubtful; see the notes after them.", "values": {"host_band_gap_eV": 5.37, "stable_charges": [0, -1, -2], "further_charges_may_be_stable": true, "transition_levels": [{"charges": "0/-1", "above_valence_band_eV": 4.79, "below_conduction_band_eV": 0.58}, {"charges": "-1/-2", "above_valence_band_eV": 5.23, "below_conduction_band_eV": 0.14}], "formation_energy_with_fermi_level_at_valence_band_top_eV": {"0": 0.48, "-1": 5.27, "-2": 10.5}, "formation_energy_with_fermi_level_in_mid_gap_eV": 0.48, "growth_for_these_energies": {"favours_the_defect": "most", "chemical_potentials_from_elements_at_0_K_eV": {"Sc": -1.64, "Al": -0.67}, "in_equilibrium_with": ["solid Ba₄Al₂O₇ from the Materials Project", "solid Ba₇Sc₆Al₂O₁₉ from the Materials Project"]}, "opposite_growth": {"chemical_potentials_from_elements_at_0_K_eV": {"Sc": -1.72, "Al": -0.46}, "in_equilibrium_with": ["solid Ba₃Al₄O₉ (structure by analogy)", "solid Ba₄Al₂O₇ from the Materials Project"], "adds_to_formation_energy_eV": 0.29}, "unpaired_electrons": {"0": 0, "-1": 1, "-2": 0}}, "structure": {"cell": {"a": 7.756, "b": 5.769, "c": 18.067, "beta": 92.02}, "sites": [["Ba", "2e", 0, 0.2347, 0.25], ["Ba", "2f", 0.5, 0.1926, 0.25], ["Ba", "4g", 0.0276, 0.2475, 0.5884], ["Ba", "4g", 0.4987, 0.2533, 0.5806], ["Sc", "4g", 0.2515, 0.2496, 0.4114], ["Al", "4g", 0.2226, 0.2581, 0.7715], ["Al", "4g", 0.2492, 0.2485, 0.0535], ["O", "2e", 0, 0.7205, 0.25], ["O", "4g", 0.0563, 0.2597, 0.1037], ["O", "4g", 0.2366, 0.0038, 0.4965], ["O", "4g", 0.238, 0.4933, 0.9923], ["O", "4g", 0.2444, 0.023, 0.8347], ["O", "4g", 0.2658, 0.4843, 0.3213], ["O", "4g", 0.3174, 0.1839, 0.6902], ["O", "4g", 0.4674, 0.251, 0.0889]], "relaxed_in": "r²SCAN", "starting_structure": "a guess, made by putting other elements into another crystal's structure, and relaxing or resizing it with learned potentials"}, "ground_state": {"method": "r²SCAN", "program": "our DFT code", "energy_above_hull_meV_per_atom": 0, "magnetic_order": "none"}, "notes_on_the_results": {"notes": ["Charges from +2 to −2 were calculated, in a supercell of 108 atoms whose images lie 9.7 Å apart. There, at one mean-value k-point, away from Γ, VASP relaxed 19 defect structures with PBEsol, and then, with r²SCAN, the best at each charge that the defect held. A relaxation stops, often at its first step in the second functional, once it is predicted to gain under 4 meV more in the first or 8 meV in the second, and that gain is counted. One that runs out of steps may have up to 50 meV left. The size correction (after Kumagai and Oba) uses a static permittivity of 15 to 23 by axis. Of two sites it is on the one that is lowest at a charge of 0, by 0.22 eV in PBEsol. Its other charges were started only there, and on another site its levels may differ.", "Aligned by the mean electrostatic potential, HSE06's valence-band top lies 0.77 eV below r²SCAN's, and its conduction-band bottom 0.29 eV above r²SCAN's, whose gap is 4.32 eV with the supercell's settings. Unless it is said below, a deep level stays put while those edges move, so its depth changes by that edge's shift.", "The formation energies and levels are from single points in our DFT code with r²SCAN, at the same k-point, on the structures that VASP relaxed: the perfect cell's and the defect's at charges of +2, 0, −1 and −2, and also as the trapped hole distorts it. The elements' energies are our DFT code's too, as the chemical potentials are. The structures, the spins, the orbitals that decide which states count and the relaxation that follows a capture are VASP's. So are r²SCAN's own gap and band edges above, and the energy by which the perfect crystal traps a carrier, which therefore compares only roughly with the energies here.", "The charges' crossing (+2/0) lies 0.41 eV above the valence-band top.", "At a charge of 0, it has 4 O at 1.96 to 1.99 Å, where Al had 4 O at 1.79 Å. At a charge of −1, with one unpaired electron and 60% of the atoms' spin on one Sc and two Ba, it has 4 O at 1.98 to 2.01 Å, where Al had 4 O at 1.79 Å, and lies 0.3 Å off the site. At a charge of +2, it has 5 O at 1.91 to 2.12 Å, where Al had 4 O at 1.79 Å, and lies 0.8 Å off the site, and 2 O atoms have moved 1.2 to 1.4 Å off their sites, and two O have formed a bond of 1.51 Å. At a charge of −2, it has 4 O at 1.99 to 2.07 Å, where Al had 4 O at 1.79 Å, and lies 0.3 Å off the site. At a charge of +1 the defect has the localised hole. It is shared by two O, which close from 2.79 to 2.46 Å and hold 45% and 37% of its orbital.", "The following capture's numbers are only for information, and aren't settled, since the energy of one of its two charges isn't. At a charge of +1 the defect can capture an electron from the conduction-band bottom, which frees 4.77 eV. The atoms then move, and give 1.19 eV to phonons, so the emission peaks at 3.58 eV. Of that relaxation, 0.28 eV is the correction for the cell's size, mostly for the ions' polarisation beyond it. The motion and its forces are only those within the cell. By the forces that set off that motion, the phonons' mean energy is 61 meV, and so the Huang–Rhys factor is 20. That makes the band 0.63 eV wide at half its height in the cold, and 0.70 eV at 300 K. The two states' parabolas cross 2.7 eV up, which is the classical barrier to capture without light. Any error in HSE06's gap passes into these energies. Stiff modes rule the phonons' mean energy, so the Huang–Rhys factor is a lower bound. In our tests in GaN, this method's emission peaks were 0.15 to 0.9 eV too low.", "Where Sc has a partly filled d or f shell, its levels are less sure, since r²SCAN misplaces such a shell. That near the conduction-band bottom, and at so high a charge, (−1/−2) may not lie in the gap at all, given the error of the correction for the cell's size.", "A hole traps itself beside it by 0.60 eV, and in the perfect crystal by 0.86 eV, both by VASP, so the defect hardly binds it, and the energy and levels at a charge of +1 aren't counted. Whether a charge more positive than 0 is stable isn't known, since that turns on an energy that this method can't give.", "These numbers aren't settled, and are only for information. With the Fermi level at the valence-band top, the formation energy came out at −0.33 eV at a charge of +2 and −0.12 eV at +1. A localised carrier's energy is from an orbital of the distorted cell without it, and moves with its band edge from r²SCAN to HSE06. Counted from the valence-band top, the runs put the level (+2/+1) at 0.21 eV and the level (+1/0) at 0.60 eV.", "O₂ is taken as no richer than at 1000 K and 1 bar, and all else is at 0 K. With the Fermi level less than 0.12 eV below the conduction-band bottom its energy is below zero, so it would form until it had pushed the Fermi level back.", "The level (−1/−2) lies inside r²SCAN's own conduction band, and would leave the gap if it moved with that edge to HSE06's. By this method, the last electron at a charge of −2 is bound hardly more deeply, if at all, than one that traps itself in the perfect crystal, which gains perhaps 0.38 eV with its self-interaction avoided. So it may belong or pass to the host, and that charge may not be stable. An electron that might trap itself beside it wasn't sought. This Sc has no valence electron left to give once the defect's charge is 0, so at +2 the further holes are on the host's atoms. Only the nearest neighbours are listed, so longer bonds may be left out. HSE06 often makes so wide a gap too narrow, by a few tenths of an eV or, in the widest, by over 2 eV, so levels may lie further from one edge or both than is given, and one just inside the true gap may be missed. The edges' error also passes into the formation energies of charged states, and of those with a shallow or localised carrier."]}, "run_times": {"this_property": ["Our DFT code, r²SCAN single point (54 atoms, 12 k-points): 7 s on 16 vCPUs (AMD EPYC).", "Our DFT code, HSE06 single point with band energies (54 atoms, 8 k-points, bands at 1 k-point): 4.2 min on 32 vCPUs (Intel Xeon).", "Our DFT code, r²SCAN single point with band energies (54 atoms, 30 k-points, bands at 4 k-points): 17 s on 16 vCPUs (Intel Xeon).", "Our DFT code, r²SCAN DFPT Γ-point phonons, permittivity and Born charges with their ground state (54 atoms, 12 k-points, further k-points of its own for the field's response): 2.6 min on 16 vCPUs (AMD EPYC).", "pydefect, finite-size charge corrections, 26 runs: 2 to 9 s each on 4 vCPUs, summing to 1.7 min.", "Our DFT code, r²SCAN single point, 6 runs (108 atoms, 1 k-point): from 25 s to 2.8 min (spin-polarised, charged cell) on 4 vCPUs, summing to 8.8 min.", "Our DFT code, r²SCAN single point with band energies (54 atoms, 30 k-points, bands at 12 k-points): 3.6 min on 4 vCPUs (Intel Xeon).", "Its runs, timed or not, include those on the perfect crystal, and any on an element, but not those behind its hull of competing phases."]}}